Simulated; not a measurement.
{"formula": "La3Rh4Ga2Si2", "space_group": "Immm", "property": "surface energy and work function", "of": {"face": "(0 0 1)", "terminations": ["La, with Ga at 1.30 Å beneath it as cut", "Ga, with Rh at 1.48 Å beneath it as cut"]}, "method": {"name": "r²SCAN on a slab", "program": "dft", "known_error": "In our r²SCAN tests on four faces of Fe and Ni, work functions were 0.25 to 1.0 eV too low, and Fe's mean surface energy matched measurement; other magnets' are untested."}, "notes": ["The slab was started in the crystal's magnetic order, and no other was tried at the face.", "The surface stress is rough: in our test on one face of a metal, it went from 0.8 to 1.9 N/m with the mesh and the thickness.", "The cut breaks 23.2 La–Ga (3.21 Å), 11.6 La–Rh (3.47 Å) and 5.8 Ga–Ga (2.60 Å) bonds per nm², for the two new faces together.", "The slab's two sides differ, so its energy and stress are their means, and any pair of numbers is in the order of the terminations.", "The slab is bare and stoichiometric. A learned potential (PET-OMat) chose its cut and starting positions, from which r²SCAN relaxed it, with its middle held. A reconstruction may have been missed, and no other thickness was tried."], "caution": "The crystal's structure or ground state is in some doubt; see the notes after the results.", "values": {"mean_surface_energy_J_per_m2": 1.28, "work_function_eV": [2.66, 3.94], "mean_tensile_surface_stress_averaged_over_directions_N_per_m": 1.1, "outer_atoms_move_out_from_slab_middle_A": [{"La": -0.28}, {"Ga": -0.1}]}, "structure": {"cell": {"a": 4.172, "b": 4.135, "c": 25.681}, "sites": [["La", "2a", 0, 0, 0], ["La", "4j", 0.5, 0, 0.3543], ["Rh", "4i", 0, 0, 0.2497], ["Rh", "4j", 0.5, 0, 0.1081], ["Ga", "4i", 0, 0, 0.4493], ["Si", "4j", 0.5, 0, 0.2025]], "relaxed_in": "r²SCAN", "starting_structure": "a calculated one, made by putting other elements into a structure from the Materials Project or the Crystallography Open Database and relaxing it with the learned potential PET-OMat", "slab": {"atoms": 11, "thickness_A": 12.8, "surface_cell": {"a": 4.17, "b": 4.14, "gamma": 90.0}}}, "ground_state": {"method": "r²SCAN", "program": "dft", "energy_above_hull_meV_per_atom": 5, "magnetic_order": "ferromagnetic", "kind_of_order_is_decided_in_this_method": false}, "notes_on_the_results": {"notes": ["The remaining notes are on the crystal's structure and ground state.", "The magnetic order is undecided, since no order with opposed spins was tried. DFT often gives a metal weak moments that the real one lacks, so this one's may not be real."]}, "run_times": {"this_property": ["The learned potential PET-OMat, first guess at the structure, which DFT may not use (11 atoms): 14 s on 4 vCPUs (AMD EPYC).", "The learned potential PET-OMat, screening and relaxations of candidate slabs, 3 runs (at most 96 atoms): from 31 s (1 face) to 4.4 min (15 faces) on 16 vCPUs, summing to 5.6 min.", "r²SCAN relaxation in a fixed cell, 5 runs (spin-polarised, cell with vacuum): from 45 s (11 atoms, 81 k-points, 5 steps) to 6.7 min (55 atoms, 18 k-points, 9 steps) on 16 vCPUs (Intel Xeon), summing to 18 min.", "r²SCAN single point, 10 runs: from 73 s (55 atoms, 39 k-points, cell with vacuum) to 12 min (55 atoms, 42 k-points, spin-polarised, cell with vacuum) on 16 vCPUs (Intel Xeon), summing to 56 min.", "Together these used 21 vCPU-hours.", "These runs were for 3 cuts of its faces together."]}}